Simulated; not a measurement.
{"material": "amorphous SiO₂/largely crystalline HfO₂ with an oxide layer of 75% V and 25% Zr", "family": "dipole layers between amorphous silica and largely crystalline hafnia", "design": {"dopant": "Zr", "codopant": "V", "share": 75}, "added_cations_1e14_per_cm2": {"V": 5.44, "Zr": 1.81}, "method": "Learned potentials made this structure. NEP89 quenched the two films, and PET-MAD relaxed them, and then, with every mass set to 25 u, melted the middle of the stack at 5000 K, held it at 3200 K for 4.5 ps, cooled it to 1400 K in 9 ps and then to 100 K, and relaxed it. r²SCAN at 500 eV (PAW, Γ point, dipole correction) then relaxed it for up to 12 steps, towards 0.12 eV/Å. Atoms tagged 0 stayed where the potentials put them, and those tagged 2 moved as one body. The undoped stacks' and crystalline oxides' values were calculated beforehand in the DFT code, with the same PAW files. A threshold shift is the vacuum step of a blank, which is the same stack with a layer of HfO₂, less this stack's.", "check_against_measurements": "This method missed its check: for six elements, differences between mean shifts were 0.32 V off, where 0.25 was allowed and predicting no change gives 0.44. That supports a large change's direction, and not its size. The other quantities are unchecked. No measured shift was compared for V. No measured shift was compared for Zr.", "limits": "There is no silicon channel, gate metal or fixed charge, and the layer was put at the interface by hand. The potentials have no explicit long-range electrostatics. PET-MAD's energies favour large dipoles more than r²SCAN's do, so it probably exaggerates differences between layers. The slab's free faces can set its gap. The melt's height is fixed by an assumed volume for each oxide, which the added thickness mostly repeats.", "note": "This is one small glass. Its step scatters from glass to glass by 0.6 to 1.2 V, depending on the layer, so only the mean of many is a prediction. A state's shares are as the DFT code divides it among the atoms, and another division would give other shares.", "zero_of_the_shifts": "The blank only adds HfO₂ to HfO₂, which should shift nothing, yet its vacuum step lies 0.26 ± 0.05 V from that of the stack with no layer, for an unknown cause. So the zero of these shifts is unsure by about that much, and those from the blank were mostly more negative than the measured ones. This layer's mean shift is negative from the blank and positive from the stack with no layer, so the calculation doesn't show which way it moves a threshold.", "threshold_shift_of_all_cells_V": {"mean": -0.141, "standard_error": 0.065, "cells": 125, "mean_from_the_stack_with_no_layer": 0.126}, "r2SCAN": {"vacuum_step_hafnia_less_silica_eV": -0.75, "slab_gap_eV": 1.407, "highest_filled_state_shares": {"O": 0.95, "Si": 0.0, "Hf": 0.05, "V": 0.0, "Zr": 0.0}, "lowest_empty_state_shares": {"O": 0.26, "Si": 0.0, "Hf": 0.01, "V": 0.72, "Zr": 0.0}, "threshold_shift_V": -0.277, "largest_force_left_eV_per_angstrom": 0.089, "dopants": {"V": {"effective_coordination_number": 3.77, "oxygen_bond_angstrom": 1.71, "share_of_its_oxygens_on_Si": 0.1, "share_of_its_oxygens_on_Hf": 0.55}, "Zr": {"effective_coordination_number": 5.69, "oxygen_bond_angstrom": 2.122, "share_of_its_oxygens_on_Si": 0.15, "share_of_its_oxygens_on_Hf": 0.62}}, "Si_O_Si_bridges": 46, "oxygens_on_one_Si": 4, "O_O_bonds": 0}, "structure_from_the_learned_potentials": {"cell_angstrom": [10.5, 10.5, 30.0], "elements": "O Si O Si O O O O O O Si O Si O O O O Si O Si O O O Si O O Si O O O O Si Si Si O O Si O Si O O O O O O O Si Si Si O Si O Si Si O Si O O O O Si O Si Si O O O O O O Si O O Hf O O O O O O O Hf O O Hf O O Hf Hf Hf Hf O O O O O Hf O O O O O Hf O Hf Hf Hf O Hf O Hf Hf O O O Hf O Hf Hf O O O O Hf O O O O O O Hf O O Hf O O Hf O O Hf Hf O O O O O V V O O O O O O V O V O O O O O O Zr O O O V Zr O V", "tags": "100011000101101101011011100110011111000111001110001001111000010000000100112112122211122211122211212112212121122112112112212212222112221121122211111111111111111111111111111", "positions_angstrom": [[1.124, 2.873, 10.579], [8.499, 0.38, 6.52], [6.005, 5.307, 8.112], [9.253, 5.872, 7.054], [7.181, 2.162, 12.011], [7.006, 3.843, 9.994], [2.183, 1.842, 8.3], [8.112, 10.235, 7.963], [0.698, 2.908, 6.38], [6.132, 9.049, 9.41], [9.8, 2.844, 7.227], [9.758, 6.107, 10.739], [0.982, 1.768, 9.403], [5.594, 0.103, 7.493], [2.973, 3.768, 12.174], [9.088, 0.546, 11.171], [1.512, 9.627, 7.969], [6.408, 8.581, 10.929], [10.091, 1.973, 8.564], [9.032, 7.292, 9.916], [4.379, 3.851, 9.857], [7.318, 10.379, 5.508], [6.809, 1.034, 9.778], [4.142, 4.49, 11.331], [6.866, 9.894, 11.805], [7.854, 5.862, 6.222], [1.434, 7.113, 6.205], [0.43, 9.555, 12.32], [2.896, 8.312, 9.911], [1.994, 0.681, 5.94], [9.397, 4.352, 7.593], [1.57, 8.846, 13.2], [10.301, 10.006, 10.908], [1.408, 3.363, 12.093], [1.607, 8.382, 17.671], [5.013, 8.079, 11.577], [5.011, 2.874, 6.305], [5.503, 6.865, 6.004], [4.252, 7.87, 6.012], [7.584, 7.47, 10.708], [2.412, 7.739, 12.374], [0.945, 0.346, 10.155], [9.069, 6.907, 8.318], [4.816, 9.271, 5.296], [9.819, 8.707, 10.077], [3.669, 5.984, 10.993], [7.002, 3.746, 11.621], [2.5, 8.381, 8.361], [2.096, 2.129, 6.696], [8.59, 2.023, 6.497], [3.511, 7.555, 11.209], [5.71, 4.23, 5.724], [5.738, 3.947, 8.988], [9.581, 5.485, 12.237], [8.237, 4.545, 12.269], [7.497, 0.792, 11.23], [0.39, 4.545, 12.482], [1.685, 7.072, 7.825], [0.053, 6.23, 6.087], [9.991, 10.393, 6.214], [1.025, 9.971, 6.439], [5.569, 4.366, 12.11], [6.66, 10.376, 8.675], [6.28, 5.552, 6.511], [3.852, 8.416, 7.479], [5.303, 1.534, 5.423], [3.381, 3.003, 6.27], [5.571, 2.79, 7.849], [1.128, 8.597, 5.61], [10.022, 9.997, 19.158], [5.718, 0.02, 5.87], [2.946, 6.941, 5.52], [8.039, 5.336, 20.997], [9.88, 5.165, 20.194], [6.444, 9.191, 22.884], [9.646, 9.034, 16.849], [1.19, 5.116, 21.138], [6.442, 3.944, 22.885], [4.63, 7.042, 20.098], [8.195, 3.618, 24.696], [8.194, 8.869, 24.697], [4.692, 5.058, 23.179], [1.203, 0.576, 21.032], [3.3, 3.503, 19.702], [5.4, 3.324, 19.956], [9.943, 9.192, 22.88], [1.201, 1.176, 24.644], [8.193, 10.307, 23.17], [9.902, 1.149, 20.475], [2.678, 1.518, 19.991], [0.828, 10.249, 17.572], [9.946, 1.217, 22.689], [4.695, 1.176, 24.643], [2.94, 3.945, 22.886], [2.855, 10.336, 16.29], [4.939, 4.932, 21.049], [4.694, 10.306, 23.171], [4.662, 9.741, 21.014], [1.191, 3.616, 24.704], [8.321, 0.154, 21.152], [8.071, 9.064, 14.497], [6.443, 6.468, 22.694], [2.943, 7.722, 24.275], [9.951, 7.079, 19.025], [2.942, 2.469, 24.271], [0.155, 3.34, 17.902], [9.944, 2.471, 24.272], [2.636, 10.328, 18.93], [7.491, 2.022, 17.997], [1.189, 8.869, 24.698], [1.193, 5.056, 23.178], [8.445, 8.702, 18.508], [4.503, 8.412, 17.906], [2.946, 1.222, 22.683], [4.751, 1.437, 19.935], [3.495, 8.694, 19.703], [4.689, 3.616, 24.699], [6.533, 6.789, 20.587], [7.352, 5.342, 17.272], [9.946, 3.941, 22.885], [8.186, 1.179, 24.641], [8.942, 4.453, 18.331], [1.199, 6.428, 24.647], [1.192, 10.308, 23.17], [3.035, 6.121, 17.893], [2.948, 6.472, 22.691], [2.942, 9.196, 22.889], [9.943, 6.468, 22.694], [8.195, 6.428, 24.649], [1.192, 2.211, 13.264], [6.442, 0.178, 20.456], [6.441, 1.218, 22.685], [4.694, 8.866, 24.697], [6.444, 7.72, 24.276], [2.783, 9.902, 13.643], [7.206, 0.073, 18.575], [9.944, 7.724, 24.273], [1.034, 5.039, 18.689], [7.166, 8.636, 20.256], [6.441, 2.471, 24.269], [8.195, 5.058, 23.176], [4.693, 6.425, 24.653], [10.208, 3.122, 20.098], [7.176, 2.212, 19.999], [7.358, 6.719, 18.705], [9.52, 6.611, 13.369], [0.195, 2.071, 14.715], [4.138, 7.044, 16.984], [2.051, 7.377, 19.988], [6.112, 3.72, 18.176], [8.287, 6.336, 15.936], [6.11, 2.706, 14.278], [7.213, 0.918, 16.066], [3.531, 7.754, 15.448], [7.479, 2.338, 14.968], [0.361, 3.341, 15.832], [0.928, 6.83, 18.015], [0.915, 8.338, 14.554], [0.464, 0.717, 15.642], [5.322, 9.781, 14.918], [0.359, 6.441, 16.516], [5.469, 6.079, 16.674], [6.997, 8.692, 16.876], [9.601, 7.6, 15.119], [7.758, 3.431, 16.241], [9.387, 1.732, 17.959], [9.04, 2.068, 14.112], [6.948, 9.659, 15.566], [2.942, 5.569, 20.233], [1.38, 1.793, 18.387], [3.582, 9.477, 15.125]]}, "structure_after_r2SCAN": {"cell_angstrom": [10.5, 10.5, 30.0], "elements": "O Si O Si O O O O O O Si O Si O O O O Si O Si O O O Si O O Si O O O O Si Si Si O O Si O Si O O O O O O O Si Si Si O Si O Si Si O Si O O O O Si O Si Si O O O O O O Si O O Hf O O O O O O O Hf O O Hf O O Hf Hf Hf Hf O O O O O Hf O O O O O Hf O Hf Hf Hf O Hf O Hf Hf O O O Hf O Hf Hf O O O O Hf O O O O O O Hf O O Hf O O Hf O O Hf Hf O O O O O V V O O O O O O V O V O O O O O O Zr O O O V Zr O V", "tags": "100011000101101101011011100110011111000111001110001001111000010000000100112112122211122211122211212112212121122112112112212212222112221121122211111111111111111111111111111", "positions_angstrom": [[1.126, 2.824, 10.611], [8.499, 0.38, 6.52], [6.005, 5.307, 8.112], [9.253, 5.872, 7.054], [7.193, 2.143, 12.024], [7.0, 3.829, 10.001], [2.183, 1.842, 8.3], [8.112, 10.235, 7.963], [0.698, 2.908, 6.38], [6.141, 9.045, 9.403], [9.8, 2.844, 7.227], [9.767, 6.105, 10.766], [0.982, 1.751, 9.406], [5.594, 0.103, 7.493], [2.98, 3.755, 12.175], [9.102, 0.532, 11.193], [1.512, 9.627, 7.969], [6.417, 8.57, 10.918], [10.091, 1.973, 8.564], [9.041, 7.277, 9.925], [4.379, 3.858, 9.855], [7.318, 10.379, 5.508], [6.817, 1.024, 9.787], [4.147, 4.478, 11.337], [6.882, 9.873, 11.801], [7.854, 5.862, 6.222], [1.434, 7.113, 6.205], [0.472, 9.56, 12.338], [2.899, 8.295, 9.91], [1.994, 0.681, 5.94], [9.397, 4.352, 7.593], [1.602, 8.841, 13.228], [10.317, 9.991, 10.93], [1.42, 3.331, 12.119], [1.729, 8.357, 17.782], [5.022, 8.073, 11.564], [5.011, 2.874, 6.305], [5.503, 6.865, 6.004], [4.252, 7.87, 6.012], [7.585, 7.452, 10.695], [2.437, 7.746, 12.381], [0.944, 0.321, 10.142], [9.069, 6.907, 8.318], [4.816, 9.271, 5.296], [9.827, 8.691, 10.104], [3.678, 5.975, 11.016], [7.009, 3.725, 11.629], [2.5, 8.381, 8.361], [2.096, 2.129, 6.696], [8.59, 2.023, 6.497], [3.521, 7.548, 11.21], [5.71, 4.23, 5.724], [5.738, 3.947, 8.988], [9.59, 5.464, 12.259], [8.236, 4.541, 12.269], [7.509, 0.776, 11.235], [0.389, 4.506, 12.487], [1.685, 7.072, 7.825], [0.053, 6.23, 6.087], [9.991, 10.393, 6.214], [1.025, 9.971, 6.439], [5.571, 4.338, 12.115], [6.66, 10.376, 8.675], [6.28, 5.552, 6.511], [3.852, 8.416, 7.479], [5.303, 1.534, 5.423], [3.381, 3.003, 6.27], [5.571, 2.79, 7.849], [1.128, 8.597, 5.61], [10.126, 9.979, 19.234], [5.718, 0.02, 5.87], [2.946, 6.941, 5.52], [8.147, 5.308, 21.09], [9.992, 5.152, 20.311], [6.553, 9.148, 22.98], [9.742, 8.986, 16.938], [1.302, 5.075, 21.234], [6.55, 3.902, 22.982], [4.748, 7.002, 20.15], [8.303, 3.575, 24.792], [8.303, 8.827, 24.793], [4.801, 5.016, 23.275], [1.304, 0.549, 21.114], [3.413, 3.465, 19.813], [5.512, 3.289, 20.084], [10.052, 9.15, 22.977], [1.309, 1.133, 24.74], [8.301, 10.264, 23.267], [10.002, 1.125, 20.572], [2.789, 1.478, 20.085], [0.935, 10.218, 17.669], [10.055, 1.175, 22.786], [4.803, 1.133, 24.739], [3.049, 3.903, 22.982], [2.957, 10.287, 16.348], [5.048, 4.909, 21.15], [4.803, 10.263, 23.268], [4.762, 9.678, 21.085], [1.3, 3.573, 24.8], [8.432, 0.122, 21.244], [8.172, 9.045, 14.567], [6.552, 6.426, 22.79], [3.051, 7.679, 24.372], [10.084, 7.061, 19.127], [3.051, 2.426, 24.367], [0.246, 3.319, 18.017], [10.052, 2.429, 24.368], [2.762, 10.305, 19.007], [7.563, 1.969, 18.098], [1.297, 8.826, 24.794], [1.302, 5.014, 23.274], [8.54, 8.676, 18.59], [4.61, 8.365, 17.961], [3.054, 1.18, 22.78], [4.861, 1.402, 20.059], [3.61, 8.647, 19.761], [4.798, 3.573, 24.796], [6.64, 6.763, 20.689], [7.453, 5.314, 17.386], [10.055, 3.898, 22.981], [8.295, 1.136, 24.737], [9.073, 4.478, 18.427], [1.308, 6.386, 24.744], [1.301, 10.266, 23.267], [3.138, 6.092, 17.949], [3.056, 6.429, 22.788], [3.05, 9.154, 22.985], [10.051, 6.425, 22.79], [8.304, 6.385, 24.745], [1.248, 2.204, 13.322], [6.548, 0.13, 20.563], [6.55, 1.176, 22.781], [4.803, 8.823, 24.793], [6.553, 7.677, 24.372], [2.817, 9.88, 13.697], [7.289, 0.022, 18.663], [10.052, 7.682, 24.369], [1.163, 5.015, 18.784], [7.295, 8.598, 20.368], [6.55, 2.428, 24.365], [8.304, 5.015, 23.272], [4.802, 6.383, 24.749], [10.31, 3.105, 20.186], [7.279, 2.158, 20.094], [7.473, 6.711, 18.794], [9.546, 6.56, 13.424], [0.29, 2.064, 14.804], [4.23, 7.013, 17.027], [2.166, 7.338, 20.085], [6.222, 3.704, 18.308], [8.375, 6.286, 16.019], [6.245, 2.774, 14.346], [7.291, 0.884, 16.122], [3.621, 7.731, 15.478], [7.574, 2.338, 15.073], [0.484, 3.312, 15.927], [1.034, 6.799, 18.105], [0.954, 8.304, 14.572], [0.539, 0.692, 15.712], [5.402, 9.755, 14.942], [0.461, 6.426, 16.605], [5.577, 6.063, 16.75], [7.075, 8.692, 16.937], [9.662, 7.552, 15.189], [7.85, 3.401, 16.369], [9.455, 1.727, 18.079], [9.128, 2.114, 14.213], [7.022, 9.638, 15.613], [3.049, 5.539, 20.336], [1.463, 1.758, 18.483], [3.659, 9.444, 15.156]]}, "run_times": ["melt and quench of 2 cells with the learned potential PET-MAD, 64 runs (171 atoms): 2,370 to 6,006 s each on 4 vCPUs (AMD EPYC, Intel Xeon).", "r²SCAN relaxation, 128 runs (171 atoms): 114 to 1,258 s each on 16 vCPUs (AMD EPYC, Intel Xeon).", "HSE06 single point, 3 runs (171 atoms): 1,173 to 1,382 s each on 16 vCPUs (Intel Xeon)."]}